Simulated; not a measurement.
{"formula": "NbO2", "space_group": "P2_1/c", "property": "Seebeck coefficient against doping and temperature", "of": {"carriers": "electrons"}, "method": {"name": "Boltzmann equation at a constant relaxation time, on r²SCAN's bands with spin–orbit coupling", "program": "The DFT code and BoltzTraP2 26.3.1", "known_error": "In our tests on 18 doped crystals with gaps under 1 eV in r²SCAN, it missed 76 measured coefficients by 24 μV/K in the median, and nine in ten by under 100."}, "notes": ["BoltzTraP2 interpolated the bands from 439 k-points that symmetry leaves distinct, and misses further points near the edges by about 1 meV.", "The undoped values hang on the gap, and the coefficient above all on the assumption that electrons and holes have the same relaxation time. At 300 K they hold only for a perfect crystal, since a real one's defects can outnumber so few carriers.", "Each mass is that of one parabolic band with as many electrons and the same conductivity or Seebeck coefficient. Those are of the electrons alone, and count the undoped crystal's own among them.", "The values without an axis are for grains of all orientations side by side. In so low a symmetry the axes are the conductivity's principal ones, which are found anew at each doping and temperature.", "While one sign of carrier conducts, the coefficient depends on how the relaxation time changes with energy, and not on its length. The second set of values has scattering in proportion to the density of states, which in doped crystals missed measurements by more, nearly always falling short, and sometimes had the wrong sign.", "Doping only moves the Fermi level in the static crystal's bands, which is crude at 10²¹ per cm³. Phonon drag and polarons are left out, and whether the crystal can be so doped or so heated isn't calculated."], "caution": "Some of these results are doubtful; see the notes after them.", "structure": {"cell": {"a": 5.692, "b": 4.845, "c": 5.7, "beta": 116.53}, "sites": [["Nb", "4e", 0.2309, 0.0227, 0.2156], ["O", "4e", 0.1242, 0.7281, 0.404], ["O", "4e", 0.4045, 0.1997, 0.6083]], "relaxed_in": "r²SCAN", "starting_structure": "a calculated one from the Open Quantum Materials Database"}, "values": {"net_doping_per_cm3": [1e+18, 1e+19, 1e+20, 1e+21], "seebeck_coefficient_microvolt_per_K": {"300 K": [-529, -336, -164, -56], "600 K": [-317, -393, -255, -106], "900 K": [-242, -261, -289, -148]}, "seebeck_coefficient_with_scattering_by_density_of_states_microvolt_per_K": {"300 K": [-427, -239, -101, -18], "600 K": [-362, -333, -175, -42], "900 K": [-266, -265, -216, -70]}, "seebeck_coefficient_by_axis_microvolt_per_K": {"best conducting": {"300 K": [-525, -332, -161, -53], "600 K": [-426, -414, -251, -103], "900 K": [-320, -325, -296, -145]}, "second": {"300 K": [-534, -340, -165, -57], "600 K": [-401, -414, -257, -108], "900 K": [-309, -317, -299, -149]}, "third": {"300 K": [-532, -340, -167, -59], "600 K": [-23, -300, -261, -113], "900 K": [-28, -69, -251, -154]}}, "conductivity_over_relaxation_time_1e18_per_ohm_m_s": {"300 K": [0.041, 0.41, 4.1, 35], "600 K": [0.23, 0.46, 3.8, 33], "900 K": [1.5, 1.7, 3.8, 29]}, "conductivity_over_relaxation_time_by_axis_1e18_per_ohm_m_s": {"best conducting": {"300 K": [0.06, 0.6, 5.8, 47], "600 K": [0.29, 0.64, 5.3, 44], "900 K": [1.9, 2.1, 5.2, 40]}, "second": {"300 K": [0.044, 0.44, 4.4, 39], "600 K": [0.23, 0.5, 4.1, 36], "900 K": [1.5, 1.7, 4.2, 33]}, "third": {"300 K": [0.02, 0.2, 2.0, 18], "600 K": [0.17, 0.26, 1.9, 18], "900 K": [1.2, 1.2, 2.1, 16]}}, "undoped_seebeck_coefficient_microvolt_per_K": {"300 K": -432, "600 K": -288, "900 K": -240}, "undoped_seebeck_coefficient_with_scattering_by_density_of_states_microvolt_per_K": {"300 K": -631, "600 K": -359, "900 K": -266}, "undoped_seebeck_coefficient_by_axis_microvolt_per_K": {"best conducting": {"300 K": -694, "600 K": -418, "900 K": -319}, "second": {"300 K": -577, "600 K": -385, "900 K": -308}, "third": {"300 K": 109, "600 K": 29, "900 K": -23}}, "undoped_conductivity_over_relaxation_time_1e18_per_ohm_m_s": {"300 K": 0.0014, "600 K": 0.22, "900 K": 1.5}, "undoped_conductivity_over_relaxation_time_by_axis_1e18_per_ohm_m_s": {"best conducting": {"300 K": 0.0017, "600 K": 0.26, "900 K": 1.9}, "second": {"300 K": 0.0013, "600 K": 0.21, "900 K": 1.5}, "third": {"300 K": 0.0012, "600 K": 0.17, "900 K": 1.2}}, "undoped_carriers_of_each_sign_per_cm3": {"300 K": 2.6e+16, "600 K": 4.5e+18, "900 K": 3.7e+19}, "fermi_level_above_the_conduction_band_bottom_eV": {"300 K": [-0.08, -0.02, 0.06, 0.23], "600 K": [-0.15, -0.11, 0.01, 0.21], "900 K": [-0.14, -0.13, -0.05, 0.17]}, "conductivity_mass_in_electron_masses": {"300 K": [0.68, 0.68, 0.69, 0.81], "600 K": [0.73, 0.74, 0.75, 0.86], "900 K": [0.83, 0.83, 0.84, 0.96]}, "seebeck_mass_in_electron_masses": {"300 K": [1.3, 1.4, 1.5, 1.9], "600 K": [1.6, 1.6, 1.7, 1.9], "900 K": [1.8, 1.8, 1.8, 2.0]}, "highest_power_factor_over_relaxation_time_1e10_W_per_m_K2_s": {"300 K": 12, "600 K": 37, "900 K": 65}, "doping_at_that_power_factor_per_cm3": {"300 K": 2e+20, "600 K": 8e+20, "900 K": 1e+21}, "seebeck_coefficient_at_that_power_factor_microvolt_per_K": {"300 K": -115, "600 K": -118, "900 K": -148}, "gap_of_these_bands_eV": 0.39}, "ground_state": {"method": "r²SCAN", "program": "dft", "energy_above_hull_meV_per_atom": 0, "magnetic_order": "none"}, "notes_on_the_results": {"notes": ["The undoped crystal's own electrons and holes change the coefficient by 10 μV/K or more up to 10¹⁹ per cm³ at 600 K and up to 10²⁰ at 900 K, and the second set's often at heavier doping and lower temperature too. Those values hang on the gap, and on giving electrons and holes the same relaxation time. r²SCAN usually makes a gap too narrow. HSE06 gives these bands a gap of 1.16 eV.", "The bands have a gap of 0.39 eV, against a gap of 0.41 eV without spin–orbit coupling.", "Within 0.3 eV of their bottom, the conduction bands have minima at the zone-boundary point k = (0.5, 0.5, −0.5) (one valley), at Γ (one valley, 0.04 eV higher), at the zone-boundary point k = (0.5, 0.5, −0.5) (one valley, 0.04 eV higher) and at Γ (one valley, 0.17 eV higher). Here k is in the reciprocal axes of the conventional cell. Valleys with a barrier of under 15 meV between them count as one.", "The highest power factor is sought among the dopings of 10¹⁷ to 10²¹ per cm³ that give the coefficient the carriers' own sign, and leave the Fermi level within 0.5 eV of the gap. At 900 K it is still rising at one of those limits.", "The remaining notes are on the crystal's structure and ground state.", "In r²SCAN, a gap as narrow as this crystal's is often half the real one, or less."]}, "run_times": {"this_property": ["r²SCAN+SOC single point with band energies, 3 runs (12 atoms, 120 k-points): from 10 s (bands at 86 k-points) to 31 s (bands at 259 k-points) on 16 vCPUs (AMD EPYC), summing to 59 s.", "BoltzTraP2, band interpolation and Boltzmann transport (12 atoms, 6 bands, 439 irreducible k-points): 5 s on 4 vCPUs (Intel Xeon).", "BoltzTraP2, band interpolation and search for valleys (12 atoms, 6 bands, 439 irreducible k-points): 3 s on 4 vCPUs (Intel Xeon).", "Together these used 16 vCPU-minutes."]}}